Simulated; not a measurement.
{"formula": "EuS", "space_group": "Fm-3m", "property": "sound speeds, the Debye temperature, and rough estimates of the thermal conductivity", "method": {"name": "Christoffel's equation for sound, starting from the crystal as relaxed in AM05", "program": "VASP 6.6.1", "run_in": "AM05", "by_quantity": ["Debye temperature, longitudinal speed of sound, transverse speed of sound: AM05, from the elastic constants"], "in_general": "The elastic constants, from strained cells in the ground state's own method, give the speeds and the Debye temperature. Cahill's model gives the conductivity of a glass, and Slack's formula a rough one for the crystal, with no scattering calculated and the anharmonicity guessed from Poisson's ratio. In our test on 51 measured crystals, with r²SCAN's elastic constants, Slack's was typically off by a factor of 2.6, either way. The ground state's own program gives the stresses. Our own scripts fit the elastic constants to them, and apply the published formulas.", "caveats": ["The ground state's runs didn't search the filling of the open d or f shell, so a state of lower energy, perhaps with a gap, may have been missed."]}, "values": {"longitudinal_sound_speed_of_a_polycrystal_in_km/s": 4.24, "shear_sound_speed_of_a_polycrystal_in_km/s": 2.59, "Debye_mean_of_the_sound_speeds_in_km/s": 2.8, "highest_sound_speed_in_any_direction_in_km/s": 4.91, "lowest_sound_speed_in_any_direction_in_km/s": 2.16, "acoustic_impedance_of_a_polycrystal_in_MRayl": 27.4, "Debye_temperature_from_the_elastic_constants_in_K": 291, "least_lattice_thermal_conductivity_at_300_K_by_Cahill's_model_in_W/(m_K)": 0.6, "lattice_thermal_conductivity_at_300_K_by_Slack's_formula_in_W/(m_K)": null}, "structure": {"cell": {"a": 5.739}, "sites": [["Eu", "4a", 0, 0, 0], ["S", "4b", 0.5, 0.5, 0.5]], "relaxed_in": "AM05", "starting_structure": "a measured one from the Crystallography Open Database"}, "notes_on_the_results": {"notes": ["Sound, from the elastic constants by VASP's AM05: in a polycrystal 4.24 km/s lengthwise and 2.59 in shear, from a bulk modulus of 58.2 GPa, a shear modulus of 43.5 GPa and a density of 6.47 g/cm³. Its acoustic impedance is 27.4 MRayl.", "The three waves' speeds in km/s are 4.91, 2.16 and 2.16 along a. Over all directions they range from 2.16 to 4.91.", "Debye temperature: 291 K, from a mean speed of 2.80 km/s, which is over the single crystal's directions and weights the slowest waves most.", "Cahill's model gives 0.60 W/(m K) at 300 K for the conductivity that its lattice would have as a glass, which is roughly the least that it could have.", "In AM05 it is a metal, whose electrons carry and scatter heat, so Slack's estimate is left out."]}, "run_times": {"this_calculation": ["The learned potential PET-OMat, finite-difference Hessian to precondition DFT's relaxation, 3 runs (2 atoms): 1 s each on 4 vCPUs (AMD EPYC), summing to 3 s.", "VASP, AM05 relaxation in a fixed cell for the elastic constants, 3 runs (2 atoms, 20×20×20 k-mesh, spin-polarised, 1 step): 62 s to 6.5 min each on 16 vCPUs (AMD EPYC), summing to 14 min.", "Together these used 3.6 vCPU-hours."]}}